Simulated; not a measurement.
{"formula": "AlAsO4", "space_group": "P3_121", "property": "infrared spectrum", "method": {"name": "r²SCAN, from the harmonic vibrations at Γ and the Born charges", "program": "dft", "known_error": "In our tests of r²SCAN on 200 measured infrared and Raman lines of 41 crystals, half of the frequencies were within 1.6% and nine in ten within 7%, soft ones worst, but no intensity was compared with a measurement."}, "notes": ["By symmetry, the optical modes are 8A1, seen in Raman spectra alone; 9A2, seen in infrared spectra alone; and 17E, seen in both Raman and infrared spectra.", "Only a few kinds of bond are examined in naming a mode's motion, so it may also stretch others.", "The lines are at their harmonic, transverse frequencies. Stability away from Γ wasn't calculated. Intensities are areas, averaged over directions and for a mole of the formula as it's written. A relative one has the largest as 100, and is null where symmetry forbids the line. Brackets give the direction of the field that is absorbed. Only the main shares of the kinetic energy are given.", "The remaining notes are on the crystal's structure and ground state.", "The gap in r²SCAN is typically 20 to 30% too narrow, by our tests."], "values": {"infrared_active_lines": 26, "strongest_line_cm-1": 918, "its_intensity_km_per_mol": 1458, "total_intensity_km_per_mol": 3705, "highest_polar_longitudinal_frequency_cm-1": 1043, "lines": [{"frequency_cm-1": 49, "symmetry": "A2 (∥ c)", "relative_intensity": 0, "raman_active": false, "kinetic_energy": "O 48%, As 38%"}, {"frequency_cm-1": 98, "symmetry": "E (⊥ c)", "relative_intensity": 0, "raman_active": true, "kinetic_energy": "O 49%, As 43%"}, {"frequency_cm-1": 124, "symmetry": "E (⊥ c)", "relative_intensity": 0, "raman_active": true, "kinetic_energy": "O 80%"}, {"frequency_cm-1": 131, "symmetry": "A2 (∥ c)", "relative_intensity": 0, "raman_active": false, "kinetic_energy": "O 84%"}, {"frequency_cm-1": 135, "symmetry": "A1", "relative_intensity": null, "raman_active": true, "kinetic_energy": "As 53%, O 47%"}, {"frequency_cm-1": 137, "symmetry": "E (⊥ c)", "relative_intensity": 0, "raman_active": true, "kinetic_energy": "O 59%, As 33%"}, {"frequency_cm-1": 195, "symmetry": "E (⊥ c)", "relative_intensity": 0, "raman_active": true, "kinetic_energy": "O 84%"}, {"frequency_cm-1": 224, "symmetry": "A1", "relative_intensity": null, "raman_active": true, "kinetic_energy": "O 62%, Al 30%"}, {"frequency_cm-1": 253, "symmetry": "E (⊥ c)", "relative_intensity": 2, "raman_active": true, "kinetic_energy": "O 85%"}, {"frequency_cm-1": 257, "symmetry": "A2 (∥ c)", "relative_intensity": 6, "raman_active": false, "kinetic_energy": "O 86%"}, {"frequency_cm-1": 273, "symmetry": "A1", "relative_intensity": null, "raman_active": true, "kinetic_energy": "O 79%, Al 17%"}, {"frequency_cm-1": 305, "symmetry": "E (⊥ c)", "relative_intensity": 8, "raman_active": true, "kinetic_energy": "O 58%, As 21%, Al 21%"}, {"frequency_cm-1": 329, "symmetry": "A2 (∥ c)", "relative_intensity": 2, "raman_active": false, "kinetic_energy": "O 58%, As 25%, Al 17%"}, {"frequency_cm-1": 336, "symmetry": "E (⊥ c)", "relative_intensity": 3, "raman_active": true, "kinetic_energy": "O 66%, Al 25%"}, {"frequency_cm-1": 341, "symmetry": "A1", "relative_intensity": null, "raman_active": true, "kinetic_energy": "O 89%"}, {"frequency_cm-1": 363, "symmetry": "E (⊥ c)", "relative_intensity": 16, "raman_active": true, "kinetic_energy": "O 81%"}, {"frequency_cm-1": 385, "symmetry": "E (⊥ c)", "relative_intensity": 4, "raman_active": true, "kinetic_energy": "O 71%, Al 21%"}, {"frequency_cm-1": 407, "symmetry": "A2 (∥ c)", "relative_intensity": 7, "raman_active": false, "kinetic_energy": "O 58%, Al 21%, As 21%"}, {"frequency_cm-1": 416, "symmetry": "A1", "relative_intensity": null, "raman_active": true, "kinetic_energy": "O 95%"}, {"frequency_cm-1": 448, "symmetry": "E (⊥ c)", "relative_intensity": 0, "raman_active": true, "kinetic_energy": "O 63%, As 27%"}, {"frequency_cm-1": 571, "symmetry": "E (⊥ c)", "relative_intensity": 6, "raman_active": true, "kinetic_energy": "Al 54%, O 35%"}, {"frequency_cm-1": 581, "symmetry": "A2 (∥ c)", "relative_intensity": 16, "raman_active": false, "kinetic_energy": "Al 52%, O 30%, As 18%"}, {"frequency_cm-1": 605, "symmetry": "A2 (∥ c)", "relative_intensity": 1, "raman_active": false, "kinetic_energy": "Al 52%, O 29%, As 20%"}, {"frequency_cm-1": 611, "symmetry": "A1", "relative_intensity": null, "raman_active": true, "kinetic_energy": "O 42%, Al 40%, As 18%"}, {"frequency_cm-1": 615, "symmetry": "E (⊥ c)", "relative_intensity": 15, "raman_active": true, "kinetic_energy": "O 43%, Al 42%, As 15%"}, {"frequency_cm-1": 631, "symmetry": "E (⊥ c)", "relative_intensity": 0, "raman_active": true, "kinetic_energy": "O 44%, Al 41%, As 16%"}, {"frequency_cm-1": 913, "symmetry": "A2 (∥ c)", "relative_intensity": 0, "raman_active": false, "kinetic_energy": "O 84%", "motion": "stretches As–O and Al–O"}, {"frequency_cm-1": 918, "symmetry": "E (⊥ c)", "relative_intensity": 100, "raman_active": true, "kinetic_energy": "O 85%", "motion": "stretches As–O and Al–O"}, {"frequency_cm-1": 928, "symmetry": "E (⊥ c)", "relative_intensity": 8, "raman_active": true, "kinetic_energy": "O 85%", "motion": "stretches As–O and Al–O"}, {"frequency_cm-1": 929, "symmetry": "A2 (∥ c)", "relative_intensity": 57, "raman_active": false, "kinetic_energy": "O 84%", "motion": "stretches As–O and Al–O"}, {"frequency_cm-1": 932, "symmetry": "A1", "relative_intensity": null, "raman_active": true, "kinetic_energy": "O 86%", "motion": "stretches As–O and Al–O"}, {"frequency_cm-1": 978, "symmetry": "A1", "relative_intensity": null, "raman_active": true, "kinetic_energy": "O 100%", "motion": "stretches As–O and Al–O"}, {"frequency_cm-1": 994, "symmetry": "E (⊥ c)", "relative_intensity": 1, "raman_active": true, "kinetic_energy": "O 92%", "motion": "stretches As–O"}, {"frequency_cm-1": 1028, "symmetry": "E (⊥ c)", "relative_intensity": 0, "raman_active": true, "kinetic_energy": "O 81%", "motion": "stretches As–O and Al–O"}]}, "structure": {"cell": {"a": 5.039, "c": 11.272}, "sites": [["Al", "3a", 0.458, 0, "1/3"], ["As", "3b", 0.456, 0, "5/6"], ["O", "6c", 0.1094, 0.7024, 0.2807], ["O", "6c", 0.1185, 0.7143, 0.7864]], "relaxed_in": "r²SCAN", "starting_structure": "a measured one from the Crystallography Open Database"}, "ground_state": {"method": "r²SCAN", "program": "dft", "energy_above_hull_meV_per_atom": 0, "magnetic_order": "none"}, "notes_on_the_results": {"notes": ["The Born charges, as means over directions and each element's atoms, are 2.91 for Al, 3.52 for As and −1.61 for O. A line's dipole needn't follow from the mean Born charges, since their principal values run from −2.64 to −1.01 for O."]}, "run_times": {"this_property": ["r²SCAN DFPT Γ-point phonons, permittivity and Born charges with their ground state (18 atoms, 50 k-points, further k-points of its own for the field's response): 33 s on 16 vCPUs (AMD EPYC)."]}}